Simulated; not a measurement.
{"formula": "Cu2PdGeS4", "space_group": "I-42m", "property": "plasma frequency and Fermi velocity", "method": {"name": "r²SCAN", "program": "The DFT code and BoltzTraP2 26.3.1", "known_error": "In our tests on 28 metals, its plasma frequencies missed the measured ones by 13% in the median and were mostly too high, most of all in the magnets Fe and FeSn, at 1.7 and 2.6 times the measured."}, "notes": ["BoltzTraP2 interpolated the bands from 153 irreducible k-points. The sums over the Fermi surface are at 300 K, without spin–orbit coupling. The plasma frequency is Drude's, unscreened. All electrons are taken to have one mean free path λ, which isn't calculated. Correlations that make electrons heavier are left out."], "values": {"plasma_frequency_eV": 2.25, "rms_fermi_velocity_1e5_m_per_s": 2.54, "resistivity_times_mean_free_path_1e-16_ohm_m2": 28.9, "lowest_plasma_frequency_eV": 1.86, "highest_plasma_frequency_eV": 2.42, "resistivity_times_mean_free_path_along_best_axis_1e-16_ohm_m2": 25.8, "resistivity_times_mean_free_path_along_worst_axis_1e-16_ohm_m2": 38.1}, "structure": {"cell": {"a": 5.467, "c": 9.937}, "sites": [["Cu", "4d", 0, 0.5, 0.25], ["Pd", "2a", 0, 0, 0], ["Ge", "2b", 0, 0, 0.5], ["S", "8i", 0.2388, 0.2388, 0.3725]], "relaxed_in": "r²SCAN", "starting_structure": "a calculated one from the Alexandria database"}, "ground_state": {"method": "r²SCAN", "program": "dft", "energy_above_hull_meV_per_atom": 102, "magnetic_order": "none"}, "notes_on_the_results": {"notes": ["The plasma frequency is 2.42 eV in the ab plane and 1.86 along c, with a root mean square of 2.25. On their own k-mesh, these sums have 0.56 states per eV and atom at the Fermi level.", "The resistivity times λ is 25.8 × 10⁻¹⁶ Ω m² in the ab plane and 38.1 along c, with a harmonic mean of 28.9."]}, "run_times": {"this_property": ["r²SCAN single point with band energies, 2 runs (8 atoms, 288 k-points): 31 s (bands at 66 k-points) and 46 s (bands at 153 k-points) on 4 vCPUs (Intel Xeon).", "r²SCAN single point with band energies (8 atoms, 288 k-points, bands at 320 k-points): 22 s on 16 vCPUs (Intel Xeon).", "BoltzTraP2, band interpolation and Boltzmann transport, 2 runs (8 atoms, 4 bands): 3 s (153 irreducible k-points) and 4 s (66 irreducible k-points) on 4 vCPUs (AMD EPYC).", "Together these used 11 vCPU-minutes."]}}